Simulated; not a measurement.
{"step": "CH3OH* → CH3* + OH*", "covered_by": "O*, 10 in the cell, or 9.7 a nm²", "face": "Ir(111)", "about": "Part of a network of reactions for the thermal atomic layer deposition of Ir on itself. The slab was cut from the crystal at rev-vdW-DF2's lattice (a = 3.859 Å), and is 11.1 Å thick, with its lowest 67% of atoms held. In rev-vdW-DF2's tests of this slab with Cl, CO and an adatom, a finer k-mesh than the energies' moved an energy of adsorption by up to 0.02 eV (1.0%), a wider cell (where the site was the same) by 0.05 eV (2.3%), and more held layers by 0.06 eV (2.9%), where the percentages are of those energies' mean size.", "method": "Plane-wave PAW DFT in our DFT code. rev-vdW-DF2 made the structures and vibrations, from starts that learned potentials proposed, and r²SCAN+rVV10, optB88-vdW and RPBE are single points on those structures. optB88-vdW is close kin to rev-vdW-DF2, so their agreement shows little. RPBE has no dispersion, so it binds large fragments too weakly, to the slab and to each other. A star marks what is adsorbed. Energies are electronic, with no zero-point energy unless they say so. PET-MAD ran with D3 dispersion. The slab is Ir96, with its lowest 64 atoms held, in a cell of 1.03 nm² by 27.5 Å, with a dipole correction. Its k-mesh is 2×2 shifted for structures and 3×3 shifted for energies, which are extrapolated from a Gaussian smearing of 0.2 eV. Each energy had a search for lower electronic states. rev-vdW-DF2's also tested for a magnet, and the other methods have spin only where it found one. In a bond or a structure the slab's atoms are marked (s) and the layer's (l), and z is from the slab's highest atom under the layer alone. Atoms count as bonded within 1.22 times the sum of their covalent radii plus 0.1 Å, and hollows of different stacking aren't told apart. Wavenumbers are with the slab held still, so by the reduced mass the stretch of a bond to one of its atoms is too low, by up to about half where that atom is much the lighter. The layer is held still too, so the stretch of a heavy atom's bond to one of its light atoms can be several times too low. The layer's copies are spectators, and whatever the equation names is added to them. Every structure has that same count, which stay whole on the slab but are arranged anew, and its energy is taken against the layer alone, as its own search arranged it, which needn't be the lowest way. What is added can squeeze the spectators into the rest of a small cell, which can cost more than on a wide face at this coverage. Only a metal atom that is added, bare or in a complex, may bond to spectators, and not if one of its ligands is their like. Any other bond to one counts as another species, and so as another step. Whether such a layer would form, or last at a process's temperature, isn't tested here. Each reactant and product is at its lowest found, in a cell of its own with the whole layer.", "the_layer_alone_in_rev-vdW-DF2": {"copies_by_their_bonds": {"O to 3 Ir": 10}}, "search": "The learned potential PET-MAD began 18 scans and 40 guesses with the bonds half made, tried tops in 112 further arrangements of the spectators, and refined the lowest. DFT tried 3 of its lowest paths, and a lower one may exist. Moves between sites, of the spectators too, are taken to be faster than the step.", "known_errors": ["Against 15 barriers of small molecules on Ru, Rh, Ir and NiAl, derived from measurements (three are those of functionals that match molecular beams, one of them RPBE), the mean absolute error was 0.41 eV (46% of the mean size) in rev-vdW-DF2, 0.50 (55%) in r²SCAN+rVV10, 0.35 (39%) in optB88-vdW and 0.16 (18%) in RPBE. On average rev-vdW-DF2 put the 7 from the gas 0.56 eV (77%) too low, the 5 splittings on the surface 0.29 eV (31%) too low and the 3 recombinations 0.28 eV (22%) too high. In rev-vdW-DF2, 29 differences between them of over 0.2 eV (0.87 on average) were 58% off, and 86% had the right sign. So rev-vdW-DF2 missed our pass mark (0.2 eV and 25%, with differences under 50% off and 85% right in sign). RPBE met it. Trends between faces are barely tested. No measured case had a halogen, a precursor or a large ligand, or was on Mo or a silicide.", "That check is of clean faces. Among spectators only two values were checked, water's binding among O on Ru and CO's barrier to burning among O on Rh (with 0.44 of a layer, against the measured 0.5), and the mean absolute error was 0.18 eV (20% of the mean size) in rev-vdW-DF2, 0.33 (37%) in r²SCAN+rVV10, 0.18 (21%) in optB88-vdW and 0.27 (30%) in RPBE. These are too few for a pass.", "A lower arrangement may exist. A fragment that is no step's reactant has seldom had such a start.", "Of 161 random states and tops on covered faces, a search twice as long from another seed found one lower by over 0.1 eV for 29 (18%), by 1.12 eV at most, and only a higher one for 25. It found one for 1 of the 2 that had none.", "In 14 random cases with no spin in the narrower cells, VASP's r²SCAN+rVV10 gave the saddles' heights over their two ends within 0.008 eV of this program's on average (1.0% of their mean size), and 0.04 eV at worst."], "outcome": "The top is a saddle that was converged on DFT's forces, with a negative curvature along its mode. DFT relaxations from its two sides gave the structures before and after it. Those could stop at 0.05 eV/Å, so either may be a shelf and no true minimum.", "top_above_the_reactants_eV": {"covered": {"rev-vdW-DF2": 2.3, "r²SCAN+rVV10": 2.49, "optB88-vdW": 2.3, "RPBE": 2.4, "range": "0.19 eV, 8% of their mean size (0.19 eV without RPBE)"}, "clean": {"rev-vdW-DF2": 2.15, "r²SCAN+rVV10": 2.31, "optB88-vdW": 2.13, "RPBE": 2.28}}, "top_above_the_free_molecule_eV": {"covered": {"rev-vdW-DF2": 1.69, "r²SCAN+rVV10": 1.63, "optB88-vdW": 1.64, "RPBE": 2.59, "range": "0.96 eV, 51% of their mean size (0.06 eV without RPBE)", "signs": "agree"}, "clean": {"rev-vdW-DF2": 1.44, "r²SCAN+rVV10": 1.41, "optB88-vdW": 1.41, "RPBE": 2.24}}, "top_above_the_products_eV": {"covered": {"rev-vdW-DF2": 1.61, "r²SCAN+rVV10": 1.84, "optB88-vdW": 1.56, "RPBE": 1.6, "range": "0.28 eV, 17% of their mean size (0.28 eV without RPBE)"}, "clean": {"rev-vdW-DF2": 2.18, "r²SCAN+rVV10": 2.41, "optB88-vdW": 2.16, "RPBE": 2.17}}, "reaction_energy_eV": {"covered": {"rev-vdW-DF2": 0.69, "r²SCAN+rVV10": 0.65, "optB88-vdW": 0.74, "RPBE": 0.81, "range": "0.16 eV, 22% of their mean size (0.09 eV without RPBE)", "signs": "agree"}, "clean": {"rev-vdW-DF2": -0.03, "r²SCAN+rVV10": -0.1, "optB88-vdW": -0.03, "RPBE": 0.11}}, "rise_of_the_top_from_the_clean_face_eV": {"rev-vdW-DF2": 0.24, "r²SCAN+rVV10": 0.21, "optB88-vdW": 0.23, "RPBE": 0.35, "range": "0.14 eV, 54% of their mean size (0.03 eV without RPBE)", "signs": "agree"}, "rates": {"about": "By transition-state theory, at kT/h over the highest in free energy of the top and the two sides, with no tunnelling, diffusion or count of equivalent paths. Where two fragments meet, a constant is per site, and is to be multiplied by both coverages. The adsorbate's atoms vibrate harmonically on a rigid slab, with imaginary modes and those under 50 cm⁻¹ raised to that, which understates the entropy of what is loosely bound. They leave out the layer's own vibrations and the entropy of its arrangements.", "°C": [200, 300, 400], "forward": {"rev-vdW-DF2_zero_point_change_to_the_top_eV": -0.14, "rev-vdW-DF2_prefactor_over_the_top_at_300_°C_per_s": "7.5e+12", "log10_rate_constant_per_s": {"rev-vdW-DF2": [-10.3, -6.1, -3.2], "r²SCAN+rVV10": [-12.2, -7.8, -4.6], "optB88-vdW": [-10.2, -6.1, -3.2], "RPBE": [-11.4, -7.1, -4.0], "range": [2.0, 1.7, 1.4], "range_without_RPBE": [2.0, 1.7, 1.4]}}, "backward": {"rev-vdW-DF2_zero_point_change_to_the_top_eV": -0.03, "rev-vdW-DF2_prefactor_over_the_top_at_300_°C_per_s": "5.8e+12", "log10_rate_constant_per_s": {"rev-vdW-DF2": [-4.1, -1.2, 0.9], "r²SCAN+rVV10": [-6.6, -3.2, -0.8], "optB88-vdW": [-3.6, -0.7, 1.3], "RPBE": [-4.0, -1.1, 1.0], "range": [3.0, 2.5, 2.1], "range_without_RPBE": [3.0, 2.5, 2.1]}}, "from_the_gas": {"about": "Of an ideal gas that is trapped at every collision, and then either leaves or takes this step, on 15 sites a nm². It assumes a free way to where the path begins, which may be a ready hole in the layer, so the real chance may be orders of magnitude lower.", "collisions_per_site_and_s_at_10_Pa": [14000.0, 13000.0, 12000.0], "log10_chance_per_collision_if_the_way_in_is_free": {"rev-vdW-DF2": [-21.2, -18.0, -15.7], "r²SCAN+rVV10": [-20.6, -17.5, -15.3], "optB88-vdW": [-20.7, -17.6, -15.4], "RPBE": [-30.8, -25.9, -22.5], "range": [10.2, 8.4, 7.2], "range_without_RPBE": [0.6, 0.5, 0.4]}}}, "in_rev-vdW-DF2": {"apart": {"CH3OH*": "O to 1 Ir", "CH3*": "C to 1 Ir", "OH*": "O to 1 Ir"}, "along_the_path": {"before": {"eV_against_the_top_on_the_structures_mesh": -2.0, "parting_C1–O5_Å": 1.45, "bonded": "O to 1 Ir"}, "top": {"eV_against_the_top_on_the_structures_mesh": 0.0, "parting_C1–O5_Å": 2.27, "bonded": "O to 1 Ir"}, "after": {"eV_against_the_top_on_the_structures_mesh": -1.16, "parting_C1–O5_Å": 2.81, "bonded": "C to 1 Ir; O to 1 Ir"}}, "at_the_top": {"bonds_to_the_slab_Å": {"O5–Ir(s)": [2.02]}, "own_bonds_Å": {"C1–H2": 1.09, "C1–H3": 1.09, "C1–H4": 1.09, "O5–H6": 0.98}, "bader_charge_e": -0.06, "bader_charges_e": {"C1": -0.0, "H2": 0.09, "H3": 0.11, "H4": 0.09, "O5": -0.89, "H6": 0.55}, "work_function_eV": {"the_layer_alone": 6.36, "with_it": 5.72}, "wavenumbers_cm-1": "404i 81 146 159 166 222 443 499 615 679 929 1014 1360 1381 3027 3185 3206 3546", "to_the_nearest_spectators_Å": ["H6–O(l) 2.39", "H2–O(l) 2.75", "C1–O(l) 2.89"], "structure_Å": "C1 0.00 0.00 2.76; H2 0.85 0.56 2.38; H3 0.21 -0.98 3.19; H4 -0.82 0.59 3.17; O5 -1.59 -1.39 1.94; H6 -2.38 -0.90 2.25; Ir(s) -1.63 -1.42 -0.08; O(l) -4.30 0.12 1.26; O(l) 2.47 2.47 1.23; O(l) -0.32 2.42 1.20"}}, "notes": ["In RPBE the reactant lies above the free molecule at this structure, so barriers and rates from that state mean little there."], "run_times": ["a search for a fragment's layers with the learned potential PET-MAD (114 atoms): 1,346 s on 16 vCPUs (AMD EPYC).", "anneals by molecular dynamics, and relaxations with a learned potential, and not DFT (106 atoms): 139 s on one shared H100.", "relaxations with a learned potential, and not DFT (106 atoms): 1 s on one shared H100.", "rev-vdW-DF2 relaxation of a slab in our DFT code, 5 runs (106 atoms): 68 to 178 s each on 16 vCPUs (AMD EPYC, Intel Xeon).", "rev-vdW-DF2 single point on a slab in our DFT code, with a search for lower electronic states, 3 runs (106 to 112 atoms): 48 to 777 s each on 16 vCPUs (AMD EPYC, Intel Xeon).", "a search for a fragment's poses with the learned potential PET-MAD (102 atoms): 256 s on 16 vCPUs (AMD EPYC).", "a search for a step's saddles with the learned potential PET-MAD, 2 runs (102 to 112 atoms): 1,509 to 2,213 s each on 16 vCPUs (AMD EPYC).", "a search for a fragment's poses among spectators with the learned potential PET-MAD (112 atoms): 634 s on 16 vCPUs (Intel Xeon).", "rev-vdW-DF2 search for a saddle and its ends in our DFT code, with the learned potential PET-MAD choosing the steps (112 atoms): 2,355 s on 16 vCPUs (Intel Xeon).", "r²SCAN+rVV10 single point on a slab in our DFT code, with a search for lower electronic states, 2 runs (106 to 112 atoms): 225 to 1,129 s each on 16 vCPUs (AMD EPYC, Intel Xeon).", "optB88-vdW single point on a slab in our DFT code, with a search for lower electronic states, 2 runs (106 to 112 atoms): 71 to 112 s each on 16 vCPUs (AMD EPYC).", "RPBE single point on a slab in our DFT code, with a search for lower electronic states, 2 runs (106 to 112 atoms): 48 to 160 s each on 16 vCPUs (AMD EPYC, Intel Xeon).", "rev-vdW-DF2 force constants of an adsorbate by finite differences in our DFT code (112 atoms): 753 s on 16 vCPUs (AMD EPYC)."]}